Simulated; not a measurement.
{"formula": "Tl2PdICl3", "space_group": "Amm2", "property": "electric field gradients and quadrupole couplings", "method": {"name": "r²SCAN+rVV10", "program": "dft", "known_error": "In our tests on 74 crystals, 83 quadrupole couplings of various elements lay typically 10% from the measured ones, and within 25% four times in five, though small ones can be far off."}, "notes": ["The gradients are for atoms at rest. Vzz is the tensor's principal value of largest size. A coupling is the size of eQVzz/h, for the isotope's tabulated quadrupole moment Q (Stone, IAEA, INDC(NDS)-0833, 2021). A site's number counts its element's sites in the structure's order.", "Spin–orbit coupling is left out, which can move the gradients at and beside Tl and I. In our tests it moved some heavy elements' by next to nothing, and Bi's in Bi₂Se₃ by over half.", "We haven't compared a gradient at Tl with measurement, so the known error doesn't cover it.", "The remaining notes are on the crystal's structure and ground state.", "With spin–orbit coupling a gap in r²SCAN+rVV10 is usually too narrow, so it needn't be nearer the real one than the gap without."], "caution": "Some of these results are doubtful; see the notes after them.", "values": {"sites": {"Tl": {"Vzz_1e21_V_per_m2": 3.43, "asymmetry": 0.95}, "Pd": {"Vzz_1e21_V_per_m2": null}, "I": {"Vzz_1e21_V_per_m2": 57.5, "asymmetry": 0.05, "isotope": "127I", "quadrupole_coupling_size_MHz": 957, "highest_NQR_line_MHz": 287}, "Cl1": {"Vzz_1e21_V_per_m2": 13.6, "asymmetry": 0.14, "Vzz_axis": "along c (towards a neighbouring Pd)", "isotope": "35Cl", "quadrupole_coupling_size_MHz": 26.9, "highest_NQR_line_MHz": 13.5}, "Cl2": {"Vzz_1e21_V_per_m2": 15.4, "asymmetry": 0.16, "Vzz_axis": "along b (towards a neighbouring Pd)", "isotope": "35Cl", "quadrupole_coupling_size_MHz": 30.5, "highest_NQR_line_MHz": 15.3}}}, "structure": {"cell": {"a": 4.234, "b": 10.806, "c": 9.629}, "sites": [["Tl", "4d", 0, 0.2302, 0], ["Pd", "2b", 0.5, 0, 0.2542], ["I", "2b", 0.5, 0, 0.5237], ["Cl", "2b", 0.5, 0, 0.0085], ["Cl", "4e", 0.5, 0.2139, 0.2528]], "relaxed_in": "r²SCAN+rVV10", "starting_structure": "a calculated one, made by putting other elements into a structure from the Materials Project or the Crystallography Open Database and relaxing it with the learned potential PET-OMat"}, "ground_state": {"method": "r²SCAN+rVV10", "program": "dft", "energy_above_hull_meV_per_atom": 37, "magnetic_order": "none"}, "notes_on_the_results": {"notes": ["In 10²¹ V/m², Vzz comes out as −17.1 (asymmetry 0.05) at Pd. That isn't given as a value, since it's what is left of large parts that cancel, on which our codes have disagreed.", "By Löwdin's projections, Cl1's p orbital along the axis of Vzz holds 1.68 electrons, and the two across it 1.86 each on average; Cl2's p orbital along the axis of Vzz holds 1.65 electrons, and the two across it 1.86 each on average. These counts move charge from anions to cations, so they compare only between sites with like neighbours, and to about 0.03 electron. In our tests such counts followed large changes of a gradient, but not always those of about 10%.", "Where the asymmetry is near 1, Vzz's sign and axis say little.", "The remaining notes are on the crystal's structure and ground state.", "In our tests on compounds of Rh, Ir, Pd, Pt or Au with oxygen or a halogen, so narrow a gap in r²SCAN+rVV10 was typically 45 to 65% narrower than HSE06's, which may itself be too wide."]}, "run_times": {"this_property": ["r²SCAN+rVV10 single point with electric field gradients (7 atoms, 168 k-points): 36 s on 4 vCPUs (Intel Xeon).", "r²SCAN+rVV10 single point (7 atoms, 168 k-points): 29 s on 4 vCPUs (Intel Xeon).", "Together these used 4.3 vCPU-minutes."]}}